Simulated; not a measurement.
{"formula": "SrEuCu2S2F2", "space_group": "P4mm", "property": "electric field gradients and quadrupole couplings", "method": {"name": "r²SCAN", "program": "dft", "known_error": "In our tests on 74 crystals, none a known magnet or with a U, 83 quadrupole couplings lay typically 10% from the measured ones, but small ones can be far off, and in four salts with nearly degenerate d orbitals Fe's Mössbauer splittings were mostly 1.6 to 3 times too large."}, "notes": ["The gradients are for atoms at rest. Vzz is the tensor's principal value of largest size. A coupling is the size of eQVzz/h, for the isotope's tabulated quadrupole moment Q (Stone, IAEA, INDC(NDS)-0833, 2021). A site's number counts its element's sites in the structure's order.", "Spin–orbit coupling is left out, which can move the gradients at and beside Eu. In our tests it moved some heavy elements' by next to nothing, and Bi's in Bi₂Se₃ by over half.", "We haven't compared a gradient at Eu with measurement, so the known error doesn't cover it.", "The gradients are those of the magnetic state, whose order, uneven filling of the orbitals or slight distortion can give a site a gradient or an asymmetry that the structure's symmetry forbids. Where it makes a site's atoms differ, the largest is given. An NQR line leaves out the hyperfine field of that order, which would split it.", "The remaining notes are on the crystal's structure and ground state.", "r²SCAN can make the volume of a compound of divalent Eu 5% too small.", "r²SCAN puts europium's filled 4f states too high, so the real gap may be much wider than r²SCAN's.", "r²SCAN can choose the wrong magnetic order, or give one to a crystal that really has none."], "caution": "The crystal's structure or ground state is in some doubt; see the notes after the results.", "values": {"sites": {"Sr": {"Vzz_1e21_V_per_m2": -0.24, "asymmetry": 0.0, "isotope": "87Sr", "quadrupole_coupling_size_MHz": 1.78, "highest_NQR_line_MHz": 0.296}, "Eu": {"Vzz_1e21_V_per_m2": 0.21, "asymmetry": 0.0, "isotope": "151Eu", "quadrupole_coupling_size_MHz": 4.61, "highest_NQR_line_MHz": 1.38}, "Cu": {"Vzz_1e21_V_per_m2": 0.31, "asymmetry": 0.51, "Vzz_axis": "along c", "isotope": "63Cu", "quadrupole_coupling_size_MHz": 1.66, "highest_NQR_line_MHz": 0.866}, "S1": {"Vzz_1e21_V_per_m2": -0.26, "asymmetry": 0.0, "isotope": "33S", "quadrupole_coupling_size_MHz": 0.443, "highest_NQR_line_MHz": 0.222}, "S2": {"Vzz_1e21_V_per_m2": -0.066, "asymmetry": 0.0, "isotope": "33S", "quadrupole_coupling_size_MHz": 0.11, "highest_NQR_line_MHz": 0.055}, "F": {"Vzz_1e21_V_per_m2": 1.66, "asymmetry": 0.53}}}, "structure": {"cell": {"a": 3.916, "c": 8.632}, "sites": [["Sr", "1a", 0, 0, 0], ["Eu", "1b", 0.5, 0.5, 0.3441], ["Cu", "2c", 0.5, 0, 0.6655], ["S", "1a", 0, 0, 0.5039], ["S", "1b", 0.5, 0.5, 0.8285], ["F", "2c", 0.5, 0, 0.1704]], "relaxed_in": "r²SCAN", "starting_structure": "a calculated one from the Open Quantum Materials Database"}, "ground_state": {"method": "r²SCAN", "program": "dft", "energy_above_hull_meV_per_atom": 38, "magnetic_order": "ferromagnetic", "kind_of_order_is_decided_in_this_method": false}, "notes_on_the_results": {"notes": ["By Löwdin's projections, Cu's d orbitals hold 9.82 electrons, and dxy + dx²−y² − (dxz + dyz)/2 − dz² is +0.01, with z along the axis of Vzz. These counts move charge from anions to cations, so they compare only between sites with like neighbours, and to about 0.03 electron. A positive imbalance makes Vzz more positive, but uneven p orbitals, which aren't counted, often outweigh it.", "The remaining notes are on the crystal's structure and ground state.", "The magnetic order is undecided, since the lowest states are too close to rank with confidence.", "The gap depends on the order: in r²SCAN and on the same k-points, another state, with opposed spins and no net moment, has a gap that is 0.08 eV wider."]}, "run_times": {"this_property": ["r²SCAN single point with electric field gradients (8 atoms, 392 k-points, spin-polarised): 2.4 min on 4 vCPUs (Intel Xeon).", "r²SCAN single point (8 atoms, 392 k-points, spin-polarised): 2.9 min on 4 vCPUs (Intel Xeon).", "Together these used 21 vCPU-minutes."]}}